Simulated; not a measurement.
{"formula": "CaCu3Ni4O12", "space_group": "Im-3", "property": "relaxed structure and formation energy", "method": {"name": "r²SCAN+U (U = 3 eV on Cu and 2.4 eV on Ni)", "program": "dft", "known_error": "On oxides, oxysalts and halides of mono- and divalent Cu in our tests, each left out of the fit of its elements' energies, it missed measured formation enthalpies by 0.02 eV per atom on average. Its competing phases and elements may have used any of our builds. Put on one zero, their energies agreed within 0.13 meV per atom in nine of ten, but about one magnetic run in fifty ended in another state."}, "notes": ["A learned potential took the relaxation's first steps, and DFT finished it. No distortion of lower symmetry was looked for, except any that an order of spins or orbitals brings, so the crystal may be unstable against one.", "The hull is built from a list of measured and predicted phases of these elements, in the same method. Most of those were relaxed by a learned potential and then loosely by DFT, which in a few left the potential's cell as it was.", "The energies of the metals with a U, and of O₂, F₂ and Cl₂, each have a shift that is fitted to measured formation enthalpies.", "The states at the Fermi level are averaged over about 0.1 eV.", "The formation energy is relative to fcc Ca, Cu's fitted energy, Ni's fitted energy and O₂'s fitted energy.", "Our list of phases has no other structure of this formula, so none was compared.", "The relaxed crystal is itself among the listed phases, one from the Materials Project.", "r²SCAN+U can choose the wrong magnetic order, or give one to a crystal that really has none."], "caution": "Some of these results are doubtful; see the notes after them.", "structure": {"cell": {"a": 7.163}, "sites": [["Ca", "2a", 0, 0, 0], ["Cu", "6b", 0, 0.5, 0.5], ["Ni", "8c", 0.25, 0.25, 0.25], ["O", "24g", 0, 0.1747, 0.3098]], "relaxed_in": "r²SCAN+U (U = 3 eV on Cu and 2.4 eV on Ni)", "before_relaxation": {"source": "a calculated one from the Materials Project", "space_group": "Im-3", "cell": {"a": 7.272}, "sites": [["Ca", "2a", 0, 0, 0], ["Cu", "6b", 0, 0.5, 0.5], ["Ni", "8c", 0.25, 0.25, 0.25], ["O", "24g", 0, 0.1712, 0.3105]]}}, "values": {"formation_energy_eV_per_atom": -1.044, "energy_above_hull_meV_per_atom": 54, "band_gap_eV": 0.0, "states_at_fermi_level_per_eV_per_atom": 0.19, "unenhanced_sommerfeld_coefficient_mJ_per_K2_per_mol_of_atoms": 0.44, "density_g_per_cm3": 5.94, "volume_Å3_per_atom": 9.19, "magnetic_order": "ferromagnetic", "kind_of_order_is_decided_in_this_method": true, "net_moment_μB_per_formula_unit": 3.0, "dimensions_of_bonding": 3, "is_polar": false, "nearest_neighbours_Å": {"Cu–O": 1.85, "Ni–O": 1.92, "Ca–O": 2.55}, "neighbours": {"Ca": "12 O at 2.55 Å [CaO₁₂ icosahedron]", "Cu": "4 O at 1.85 Å [CuO₄ square, angles 85 to 95°]", "Ni": "6 O at 1.92 Å [NiO₆ octahedron]", "O": "1 Cu at 1.85 Å, 2 Ni at 1.92 Å and 1 Ca at 2.55 Å"}, "shortest_distances_of_other_pairs_Å": {"Ca–Ni": 3.1, "Cu–Ni": 3.1, "Ca–Cu": 3.58, "Cu–Cu": 3.58, "Ni–Ni": 3.58}, "lowest_mixture_of_other_formulas": [{"formula": "Ni7O8", "space_group": "Fm-3m", "share_of_atoms": 0.429, "formation_energy_eV_per_atom": -1.166, "structure_is_from": "our own calculations"}, {"formula": "CaCu2O4", "space_group": "I4_1/a", "share_of_atoms": 0.35, "formation_energy_eV_per_atom": -1.479, "structure_is_from": "the Materials Project"}, {"formula": "O2", "share_of_atoms": 0.121}, {"formula": "CuO", "space_group": "C2/c", "share_of_atoms": 0.1, "formation_energy_eV_per_atom": -0.813, "structure_is_from": "the Materials Project"}], "energy_above_that_mixture_meV_per_atom": 54}, "notes_on_the_results": {"notes": ["Through its 12 O, Ca shares faces with 8 Ni, and edges with 6 Cu. Through its 4 O, Cu shares edges with 2 Ca, and corners with 8 Ni. Through its 6 O, Ni shares faces with 2 Ca, and corners with 6 Cu and 6 Ni (Ni–O–Ni 138°).", "Occupations of the d shells' natural orbitals, out of 1 for each spin, with U = 3 eV on Cu and 2.4 eV on Ni: Cu, majority 0.99 × 2, 0.98 × 2, 0.70 and minority 0.99 × 3, 0.98, 0.58; Ni, majority 1.00, 0.99 × 2, 0.80 × 2 and minority 1.00, 0.99 × 2, 0.28 × 2.", "The electrons with a U may settle in several states, and this is the lowest that a search found in this cell.", "The crystal comes out as a metal with its U, which suits insulators: a U favours moments, and an order of charges or orbitals that would open a gap can be missed."]}, "run_times": {"relaxation_and_ground_state": ["The learned potential PET-OMat, first guess at the structure, which DFT may not use (20 atoms): 12 s on 4 vCPUs (AMD EPYC).", "r²SCAN+U single point, 22 runs (20 atoms): from 8 s (3×3×3 k-mesh, spin-polarised, light settings) to 35 s (4×4×4 k-mesh, spin-polarised) on 4 vCPUs (AMD EPYC), summing to 7.7 min.", "r²SCAN+U single point, 9 runs (spin-polarised): from 12 s (20 atoms, 6×6×6 k-mesh, light settings) to 3.4 min (80 atoms, 128 k-points) on 16 vCPUs (AMD EPYC), summing to 8.1 min.", "r²SCAN+U search for the lowest filling of the orbitals, 3 runs (20 atoms, 3×3×3 k-mesh, spin-polarised, light settings): 14 to 19 s each on 4 vCPUs (AMD EPYC), summing to 51 s.", "r²SCAN+U relaxation, 3 runs (spin-polarised): from 19 s (20 atoms, 6×6×6 k-mesh, 6 steps) to 2.9 min (80 atoms, 64 k-points, 5 steps) on 16 vCPUs (AMD EPYC), summing to 4.5 min.", "r²SCAN+U single point, 2 runs (20 atoms, 6×6×6 k-mesh, spin-polarised, light settings): 33 s to 3.0 min each on 16 vCPUs (AMD EPYC).", "r²SCAN+U single point with band energies, 2 runs (20 atoms, 8×8×8 k-mesh, spin-polarised): 15 s (bands at 2 k-points) and 28 s (bands at 90 k-points) on 16 vCPUs (AMD EPYC).", "Together these used 5.1 vCPU-hours."]}}